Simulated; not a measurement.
{"formula": "Sr2ScAlS5", "space_group": "Cmc2_1", "property": "core-level binding energy in X-ray photoemission", "of": {"line": "Sr 3d5/2"}, "method": {"name": "HSE06 without the valence electrons' spin–orbit coupling, with a core electron taken out of one atom in a supercell of 54 atoms, and the valence electrons relaxed (ΔSCF)", "program": "dft", "known_error": "In our tests without moments, this calculation in HSE06 put 15 measured lines of elements past Ti too low by 0.4 to 2.8 eV, so only differences between one element's crystals should be set against measurements."}, "notes": ["The hole leaves the supercell charged. The DFT code adds 0.37 eV for its periodic images, with the electrons' permittivity of 4.9 to 5.3 that it gives in r²SCAN.", "Counted from the valence band's top, an energy tells as much of that top as of the atom's charge, and a spectrum that is counted from the Fermi level would lie higher.", "The sites of Sr are numbered as the structure lists them, and a value without a site is the mean over its atoms.", "The energies are the calculation's own, with no measured line to set their scale. In the supercell, the DFT code's search for a lower state of the electrons was off. Satellites, vibrations and surfaces are left out.", "The remaining notes are on the crystal's structure and ground state.", "The gap in r²SCAN is typically 20 to 30% too narrow, by our tests."], "values": {"binding_energy_from_the_valence_band_top_eV": 130.9, "binding_energy_from_the_valence_band_top_by_site_eV": {"Sr1": 130.96, "Sr2": 130.84}, "counted_from": "the valence band's top"}, "structure": {"cell": {"a": 3.864, "b": 17.317, "c": 12.316}, "sites": [["Sr", "4a", 0, 0.1164, 0], ["Sr", "4a", 0, 0.1298, 0.3616], ["Sc", "4a", 0, 0.2101, 0.6544], ["Al", "4a", 0, 0.4393, 0.2479], ["S", "4a", 0, 0.0495, 0.647], ["S", "4a", 0, 0.2919, 0.0176], ["S", "4a", 0, 0.3132, 0.3019], ["S", "4a", 0, 0.3516, 0.6769], ["S", "4a", 0, 0.5007, 0.4039]], "relaxed_in": "r²SCAN", "starting_structure": "a calculated one from the Alexandria database"}, "ground_state": {"method": "r²SCAN", "program": "dft", "energy_above_hull_meV_per_atom": 12, "magnetic_order": "none"}, "notes_on_the_results": {"notes": ["The same calculation in plain r²SCAN gives a mean of 132.65 eV. Part of that difference is the core's own, and alike in all of the element's crystals."]}, "run_times": {"this_property": ["HSE06 single point (18 atoms, 12 k-points): 17 s on 16 vCPUs (AMD EPYC).", "r²SCAN DFPT permittivity and Born charges with their ground state (18 atoms, 81 k-points, further k-points of its own for the field's response): 21 s on 16 vCPUs (AMD EPYC).", "pydefect, image-charge correction: 2 s on 4 vCPUs (AMD EPYC).", "HSE06 ΔSCF core-level binding energy from a ground state and a spin-polarised core-hole run, 2 runs (54 atoms, 4 k-points): 10 to 12 min each on 32 vCPUs (Intel Xeon).", "r²SCAN single point (18 atoms, 12 k-points): 10 s on 4 vCPUs (AMD EPYC).", "r²SCAN ΔSCF core-level binding energy from a ground state and a spin-polarised core-hole run, 2 runs (54 atoms, 4 k-points): 66 s each on 16 vCPUs (Intel Xeon).", "Together these used 13 vCPU-hours."]}}